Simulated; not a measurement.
{"formula": "BaTiO3", "space_group": "C222_1", "property": "dielectric response", "method": {"name": "r²SCAN perturbation theory, at 0 K", "program": "dft", "known_error": "In our tests against measurements, in r²SCAN, electronic permittivities over 5, in transition metals' compounds, were typically 16% too high (12 crystals)."}, "notes": ["The indices and the reflectance, at normal incidence, hold well below the gap and above the vibrations, and the polarisability is by Clausius and Mossotti's relation. A single permittivity is a mean over directions, and the single index and the reflectance follow from the mean electronic permittivity. The principal indices are listed lowest first, and the birefringence is their spread.", "Tensors have x along a and y in the plane of a and b, and a Born tensor is that of the atom at its site's listed position, with a row for each direction of the field. An element's sites are numbered in the structure's order.", "The listed frequencies are harmonic, at Γ and transverse, with each degenerate set given once, and a negative one is imaginary. Stability away from Γ wasn't calculated.", "The remaining notes are on the crystal's structure and ground state.", "The crystal lies 6 meV per atom above another structure of this formula, a measured one (COD 9016624) in space group R3m.", "A real form can lie above another if it is made at high pressure or temperature. DFT can also misrank two forms, as r²SCAN puts rutile above anatase, and hcp Co above bcc.", "The gap in r²SCAN is typically 20 to 30% too narrow, by our tests."], "caution": "Some of these results are doubtful; see the notes after them.", "structure": {"cell": {"a": 5.764, "b": 9.914, "c": 13.987}, "sites": [["Ba", "4b", 0, 0.0009, 0.25], ["Ba", "8c", 0.0146, 0.3343, 0.0966], ["Ti", "4a", 0.0271, 0, 0], ["Ti", "8c", 0.0237, 0.3314, 0.8461], ["O", "4b", 0, 0.5208, 0.25], ["O", "8c", 0.0004, 0.1644, 0.9196], ["O", "8c", 0.2244, 0.2557, 0.7532], ["O", "8c", 0.2473, 0.0822, 0.0806], ["O", "8c", 0.2489, 0.0844, 0.4191]], "relaxed_in": "r²SCAN", "starting_structure": "a calculated one from the Materials Project"}, "values": {"static_permittivity": null, "electronic_permittivity": 5.17, "ionic_permittivity": null, "refractive_index": 2.27, "principal_refractive_indices": [2.215, 2.272, 2.334], "birefringence": 0.119, "reflectance_below_the_gap": 0.151, "electronic_polarisability_Å3_per_formula_unit": 9.25, "static_permittivity_tensor": null, "electronic_permittivity_tensor": [[4.9, 0, 0], [0, 5.16, 0], [0, 0, 5.45]], "born_charges_e": [{"site": "Ba1", "mean": 2.74, "tensor": [[2.77, 0, 0.07], [0, 2.79, 0], [-0.09, 0, 2.66]]}, {"site": "Ba2", "mean": 2.87, "tensor": [[2.94, -0.04, 0.03], [-0.04, 2.95, 0.02], [0.01, 0.02, 2.71]]}, {"site": "Ti1", "mean": 6.62, "tensor": [[6.2, 0, 0], [0, 6.98, -0.04], [0, -0.12, 6.67]]}, {"site": "Ti2", "mean": 5.49, "tensor": [[4.7, -0.09, 0.09], [-0.04, 5.14, -0.02], [-0.15, -0.09, 6.63]]}, {"site": "O1", "mean": -2.71, "tensor": [[-1.88, 0, 0.19], [0, -2.87, 0], [0.09, 0, -3.37]]}, {"site": "O2", "mean": -3.1, "tensor": [[-1.88, 0.08, -0.02], [0.04, -4.38, 1.61], [0.02, 1.8, -3.03]]}, {"site": "O3", "mean": -2.64, "tensor": [[-2.49, 0.41, 0.15], [0.43, -2.14, -0.18], [0.32, -0.24, -3.29]]}, {"site": "O4", "mean": -3.0, "tensor": [[-3.39, -0.99, -1.27], [-1.09, -2.53, -0.84], [-1.5, -0.88, -3.07]]}, {"site": "O5", "mean": -2.95, "tensor": [[-3.42, -0.95, 1.19], [-1.02, -2.49, 0.78], [1.39, 0.84, -2.94]]}], "infrared_active_frequencies_cm-1": [-16, 51, 83, 95, 99, 100, 102, 107, 111, 114, 118, 122, 137, 142, 145, 145, 149, 152, 153, 161, 172, 180, 187, 188, 206, 212, 224, 229, 238, 240, 246, 258, 273, 288, 289, 303, 309, 317, 332, 336, 350, 367, 389, 391, 396, 415, 431, 434, 435, 440, 449, 463, 464, 485, 490, 492, 495, 496, 538, 555, 566, 637, 669, 702, 750, 779], "permittivity_that_each_adds": null, "other_optical_frequencies_cm-1": [68, 72, 102, 123, 160, 170, 192, 240, 269, 299, 327, 330, 385, 389, 431, 466, 476, 495, 552, 636, 790], "highest_polar_longitudinal_frequency_cm-1": 780}, "measured": ["Measured on BaTiO3 (tetragonal perovskite, P4mm): electronic permittivity 5.3 (single crystal, ellipsometry).", "Measured on BaTiO3 (P4mm): electronic permittivity 5.76 (square of refractive index).", "Measured on BaTiO3 (P4mm): electronic permittivity 5.8 (square of refractive index).", "Measured on BaTiO3 (P4mm): highest zone-centre phonon 519 cm⁻¹ (polycrystal, Raman).", "Measured on BaTiO3 (P4mm): highest zone-centre phonon 515 cm⁻¹ (single crystal, Raman).", "Measured on BaTiO3 (P4mm): refractive index 2.365 (at 546 nm).", "Measured on BaTiO3 (phase not stated): refractive index 2.4 (single crystal, at 589 nm, described as isotropic).", "Measured on BaTiO3 (tetragonal, P4mm): size of the birefringence 0.072 (single crystal, at 546.1 nm).", "Measured on BaTiO3 (P4mm): size of the birefringence 0.056 (single crystal, at 546 nm, 298 K)."], "ground_state": {"method": "r²SCAN", "program": "dft", "energy_above_hull_meV_per_atom": 6, "magnetic_order": "none"}, "notes_on_the_results": {"notes": ["The static permittivity is too unsure to count as a result. A polar vibration, at 16i cm⁻¹, is too near zero to tell whether the crystal would distort, since for such a vibration a real frequency under 25 cm⁻¹ can't be told from an imaginary one. From the electrons and the real vibrations alone, the static permittivity would be 28.8 along a, 49.9 along b and 180 along c, with a mean of 86.1. That leaves out a polar vibration that came out imaginary or at zero, so a real crystal's value may be far higher for a field along that vibration's dipole.", "The lowest optical vibration's kinetic energy is 57% Ti and 34% Ba, and the highest one's 93% O.", "By site, the lowest vibration's kinetic energy is 35% Ti2, 30% Ba2 and 22% Ti1."]}, "run_times": {"this_property": ["r²SCAN DFPT Γ-point phonons, permittivity and Born charges with their ground state (30 atoms, 48 k-points, further k-points of its own for the field's response): 2.5 min on 16 vCPUs (AMD EPYC).", "r²SCAN DFPT Γ-point phonons with their ground state (30 atoms, 192 k-points): 8.7 min on 16 vCPUs (AMD EPYC).", "Together these used 3.0 vCPU-hours."]}}